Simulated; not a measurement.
{"molecule": "CuCp(NCMe)", "what": "How (acetonitrile)(cyclopentadienyl)copper ionises, takes up an electron and breaks into ions, in the gas", "formula": "C7H8CuN", "ligands": {"Cp": "cyclopentadienyl", "NCMe": "acetonitrile"}, "about": "Each species is calculated as one molecule in vacuum, in its lowest form found. Molecules are chosen to fill series, and some have never been made.", "series": ["The ions of MCp(NCMe), in the gas", "The ions of Cu(NCMe)X, in the gas", "The ions of CuCpL (L neutral), in the gas", "Ions by the loss of Cp from MCp(NCMe), in the gas", "Ions by the loss of X from Cu(NCMe)X, in the gas", "Ions by the loss of Cp from CuCpL (L neutral), in the gas", "Ions by the loss of NCMe from MCp(NCMe), in the gas", "Ions by the loss of NCMe from Cu(NCMe)X, in the gas", "Ions by the loss of L from CuCpL (L neutral), in the gas"], "method": {"program": "PySCF 2.15.1, with density fitting. Our own code converges most of its orbitals, by direct minimisation, moves the atoms, and does some of its sums in a faster order.", "structures": "Relaxed in ωB97X-D3(BJ) and def2-TZVP (def2-SVP on C and H past 12 atoms), with core potentials beyond Kr, and with diffuse s and p functions for an anion. Differences of its forces gave the harmonic vibrations. Hirshfeld's charges and spins rest on spherical, spin-restricted Hartree–Fock atoms in their ground configurations, with fractional fillings.", "search": "A neutral's shapes, conformers and spins were searched with the learned potential OrbMol-v2, and then with DFT. Each ion was relaxed in its likely spins, first in def2-SVP, from the neutral's structure, from forms that the potential proposed and, with up to 8 atoms, from stretched and bent ones. It's the lowest form that any start reached, even if its bonds changed. Other isomers weren't searched for, and may lie lower. Anions were also given a start with an acetonitrile bound side-on. For CuCp(NCMe)⁻, a low form with other bonds that the search had passed over was then tried in ωB97M-V. DFT then also relaxed CuCp(NCMe)⁻ and Cu(NCMe)⁻ from the potential's forms with an acetonitrile split into CH3 and CN on the metal. No neutral had such a start, so an affinity to one of those forms includes the energy of its change of bonds. Whatever its spin, such a further form is given only if, with the shared terms, it's over 0.05 eV below the first in ωB97M-V, and below it in another functional too.", "energies": "Differences of single points on those structures, with all electrons and scalar relativity (X2C), in x2c-TZVPPall with diffuse s, p and d functions (on H, x2c-TZVPall with a diffuse s). Each electronic state is the lowest found in ωB97X-D3(BJ), and the other methods start from it. Open shells are unrestricted, and so is a singlet where that was found to lower it. The main method is ωB97M-V, whose VV10 term is added after convergence, and B2GP-PLYP is a double hybrid. Each species has the spin that is lowest in ωB97M-V, unless all three other functionals put another lower. PBE0, and r²SCAN more so, tend to spread a hole or an extra electron too widely, which makes such ions too stable. An anion counts only if it holds its electron, in ωB97M-V and at its own structure, since the energy of one that doesn't depends on the basis.", "shared_terms": "Every method's value includes the same spin–orbit shift, from two-component X2C with Boettger's screening, in a split-valence basis, with 30% exact and 70% non-collinear Slater exchange, whose spin part is scaled where a transition metal's spin would otherwise change. In tests that scaling itself lowered a state by up to 0.14 eV (2% of an ionisation energy), and which states had it isn't recorded. The shift can also miss much of a degenerate level's lowering, which matters most in small radicals of heavy metals. Adiabatic values and thresholds are for 0 K, with the same unscaled zero-point energies. Vertical ones have none. An affinity is positive where the anion lies below the neutral.", "neutrals_whose_search_was_refined_in_PBE0-D3(BJ)_in_dft": ["CuCp(NCMe)", "Cp", "CuCp", "MeCN"]}, "checks_against_measurements": ["On 24 measured vertical ionisation energies of transition metals' compounds (d⁰ and d¹⁰ halides and oxides, metallocenes and two carbonyls), ωB97M-V is off by a mean of 0.22 eV (2.3%), which passes the limit of 5% that was set beforehand, as do its trends. It had no case like this one, so this counts as unchecked.", "On 23 measured adiabatic ionisation energies of transition metals' compounds (small oxides, carbonyls, Cp compounds and three monofluorides), ωB97M-V is off by a mean of 0.22 eV (2.9%), which passes the limit of 5% that was set beforehand, as do its trends. It had no case like this one, so this counts as unchecked.", "On 36 measured adiabatic electron affinities of transition metals' compounds (mostly oxides and carbonyls, with only two halides), ωB97M-V is off by a mean of 0.20 eV (9.8%), which passes the limit of 12% that was set beforehand, as do its trends. It had no case like this one, so this counts as unchecked.", "On 14 measured vertical detachment energies (two thirds of them of metal halides' closed-shell anions), ωB97M-V is off by a mean of 0.13 eV (2.7%), but that is too few to judge. It gave no value for 1 more. Its mean signed error is -2.0%, and its largest is 0.22 eV. Its differences between related molecules are 17% off, and 5 of the 5 that are clearly not zero have the right sign. The other methods' mean errors are PBE0-D3(BJ) 11.1% on 14, r²SCAN-D4 15.0% on 14, B2GP-PLYP-D3(BJ) 5.4% on 14, CCSD(T) 1.2% on 14.", "On 16 measured thresholds of dissociative ionisation (of halomethanes, three hydrides and three carbonyls), ωB97M-V is off by a mean of 0.25 eV (2.1%), which passes the limit of 3% that was set beforehand, as do its trends. It had no case like this one, so this counts as unchecked.", "Vertical affinities and the other thresholds have no check of their own."], "check_of_the_search": "120 of these molecules, of up to 25 atoms, were drawn at random and calculated again from other starts, with twice the search. Of 63 main-group ones, 59 kept their ionisation energies and adiabatic affinity within 0.05 eV (about 0.5% of an ionisation energy), and in 1 a value changed by over 0.2 eV or only one search found the ion. Of 57 with a transition metal, 54 kept their ionisation energies and adiabatic affinity within 0.05 eV (about 0.5% of an ionisation energy), and in none a value changed by over 0.2 eV or only one search found the ion.", "check_in_a_second_code": "Psi4 1.11 repeated ωB97M-V's single points for 56 small molecules drawn at random, from its own first guess and with no search for the electronic state. Of 99 adiabatic ionisation energies and affinities, 88 agree within 0.02 eV (about 0.2% of an ionisation energy, or 1% of an affinity), and 9 differ by over 0.1 eV. In 8 of those Psi4's total energies are the higher, as they would be if it stopped in a higher state. The median difference is 0.3 meV. ", "doubts": ["Some of these results are doubtful; see the notes after them."], "ionisation": {"vertical_ionisation_energy": {"eV": {"ωB97M-V": 6.76, "PBE0-D3(BJ)": 6.71, "r²SCAN-D4": 6.68, "B2GP-PLYP-D3(BJ)": 6.82}, "agreement": "They agree on its sign, and span 0.14 eV (2% of ωB97M-V's).", "of_which_eV": {"spin–orbit": -0.02}}, "adiabatic_ionisation_energy": {"eV": {"ωB97M-V": 6.62, "PBE0-D3(BJ)": 6.59, "r²SCAN-D4": 6.59, "B2GP-PLYP-D3(BJ)": 6.73}, "agreement": "They agree on its sign, and span 0.14 eV (2% of ωB97M-V's).", "of_which_eV": {"zero-point": -0.07, "spin–orbit": 0.0}}, "the_ion's_relaxation_from_the_neutral's_structure_in_ωB97M-V_eV": -0.09, "the_orbital_that_is_emptied_in_ωB97M-V": {"percent_on": {"C 2p": 75, "Cu 3d": 23}, "rms_radius_Å": 1.9, "without_that_electron_it_is_a": "doublet"}}, "attachment": {"adiabatic_electron_affinity": {"the_ion_is": "rearranged", "eV": {"ωB97M-V": 0.84, "PBE0-D3(BJ)": 0.75, "r²SCAN-D4": 0.94, "B2GP-PLYP-D3(BJ)": 0.05}, "agreement": "They leave its sign open, as one is within 0.05 eV of zero, and span 0.89 eV (106% of ωB97M-V's).", "of_which_eV": {"zero-point": 0.17, "spin–orbit": 0.0}}, "anion's_vertical_detachment_energy": {"the_ion_is": "rearranged", "eV": {"ωB97M-V": 2.92, "PBE0-D3(BJ)": 2.71, "r²SCAN-D4": 2.47, "B2GP-PLYP-D3(BJ)": 1.79}, "agreement": "They agree on its sign, and span 1.13 eV (39% of ωB97M-V's).", "of_which_eV": {"spin–orbit": 0.0}}, "the_extra_electron's_orbital_in_the_relaxed_anion_in_ωB97M-V": {"percent_on": {"C 2p": 61, "Cu 3d": 25, "C 2s": 10}, "rms_radius_Å": 2.1, "without_that_electron_it_is_a": "singlet"}, "notes": ["At the neutral's structure, CuCp(NCMe)⁻ isn't bound in these calculations, so no vertical affinity is given.", "CuCp(NCMe)⁻ has 1 stretched or broken Cu–N bond (3.13 Å), 1 stretched or broken C–C bond (3.13 Å) and 2 new Cu–C contacts at a bonding distance (1.97, 2.01 Å).", "A spectrum is unlikely to show the adiabatic value, since that form is so unlike the neutral, and a barrier may lie between them.", "In ωB97M-V a doublet form of CuCp(NCMe)⁻ with no acetonitrile split lies 0.67 eV higher at 0 K, and gives an affinity of 0.17 eV.", "With its dipole of 8.4 D in ωB97M-V, the neutral probably does hold an electron at its own structure, in a diffuse orbital, by up to a few tenths of an eV."]}, "breaking": {"a_threshold_is": "The least energy that an electron has to bring, for two parts at rest in their lowest forms. An ion can appear later than that, since no barrier or rate of breaking is calculated, and attachment happens only at the molecule's resonances, which aren't calculated either. A negative threshold means that the step gives out energy. To break a bond into neutrals or an ion pair, an electron usually has to excite the molecule first, which can take several eV more than the energy given. Only the breaks that are listed were calculated, and another, such as one within a ligand or the loss of H2 or HX, may need less.", "breaks": [{"parts": [{"species": "Cu(NCMe)", "name": "(acetonitrile)copper", "spins": {"Cu(NCMe)": "doublet", "Cu(NCMe)⁺": "singlet", "Cu(NCMe)⁻": "singlet"}, "in_ωB97M-V_eV": {"adiabatic ionisation energy": 5.4, "adiabatic electron affinity, to Cu(NCMe)⁻ (rearranged)": 3.48}, "notes": ["Cu(NCMe)⁻ has 1 stretched or broken Cu–N bond (3.07 Å), 1 stretched or broken C–C bond (3.87 Å) and 2 new Cu–C contacts at a bonding distance (1.91, 1.96 Å).", "In ωB97M-V a singlet form of Cu(NCMe)⁻ with no acetonitrile split, in loosely held pieces, lies 2.30 eV higher at 0 K, and gives an affinity of 1.18 eV."]}, {"species": "Cp", "name": "cyclopentadienyl radical", "spins": {"Cp": "doublet", "Cp⁺": "triplet", "Cp⁻": "singlet"}, "in_ωB97M-V_eV": {"adiabatic ionisation energy": 8.32, "adiabatic electron affinity": 1.78}}], "thresholds": [{"bond dissociation energy at 0 K": "CuCp(NCMe) → Cu(NCMe) + Cp", "eV": {"ωB97M-V": 3.41, "PBE0-D3(BJ)": 3.33, "r²SCAN-D4": 3.46, "B2GP-PLYP-D3(BJ)": 3.58}, "agreement": "They agree on its sign, and span 0.25 eV (7% of ωB97M-V's).", "of_which_eV": {"zero-point": -0.15, "spin–orbit": 0.0}}, {"dissociative ionisation": "e⁻ + CuCp(NCMe) → Cu(NCMe)⁺ + Cp + 2 e⁻", "eV": {"ωB97M-V": 8.81, "PBE0-D3(BJ)": 8.9, "r²SCAN-D4": 9.31, "B2GP-PLYP-D3(BJ)": 9.07}, "agreement": "They agree on its sign, and span 0.50 eV (6% of ωB97M-V's).", "of_which_eV": {"zero-point": -0.13, "spin–orbit": 0.0}, "dissociation_energy_of_CuCp(NCMe)⁺_into_these_in_ωB97M-V_eV": 2.19}, {"dissociative ionisation": "e⁻ + CuCp(NCMe) → Cu(NCMe) + Cp⁺ + 2 e⁻", "eV": {"ωB97M-V": 11.73, "PBE0-D3(BJ)": 11.57, "r²SCAN-D4": 11.66, "B2GP-PLYP-D3(BJ)": 11.77}, "agreement": "They agree on its sign, and span 0.20 eV (2% of ωB97M-V's).", "of_which_eV": {"zero-point": -0.07, "spin–orbit": 0.0}, "dissociation_energy_of_CuCp(NCMe)⁺_into_these_in_ωB97M-V_eV": 5.11}, {"dissociative attachment": "e⁻ + CuCp(NCMe) → Cu(NCMe)⁻ (rearranged) + Cp", "eV": {"ωB97M-V": -0.07, "PBE0-D3(BJ)": 0.11, "r²SCAN-D4": 0.03, "B2GP-PLYP-D3(BJ)": 0.07}, "agreement": "They disagree on its sign, and span 0.18 eV (257% of ωB97M-V's).", "of_which_eV": {"zero-point": -0.28, "spin–orbit": 0.0}, "dissociation_energy_of_CuCp(NCMe)⁻_into_these_in_ωB97M-V_eV": 0.77}, {"dissociative attachment": "e⁻ + CuCp(NCMe) → Cu(NCMe) + Cp⁻", "eV": {"ωB97M-V": 1.63, "PBE0-D3(BJ)": 1.6, "r²SCAN-D4": 1.77, "B2GP-PLYP-D3(BJ)": 1.74}, "agreement": "They agree on its sign, and span 0.17 eV (10% of ωB97M-V's).", "of_which_eV": {"zero-point": -0.15, "spin–orbit": 0.0}, "dissociation_energy_of_CuCp(NCMe)⁻_into_these_in_ωB97M-V_eV": 2.47}, {"ion pair": "e⁻ + CuCp(NCMe) → Cu(NCMe)⁺ + Cp⁻ + e⁻", "eV": {"ωB97M-V": 7.03, "PBE0-D3(BJ)": 7.17, "r²SCAN-D4": 7.63, "B2GP-PLYP-D3(BJ)": 7.23}, "agreement": "They agree on its sign, and span 0.60 eV (9% of ωB97M-V's).", "of_which_eV": {"zero-point": -0.13, "spin–orbit": 0.0}}]}, {"parts": [{"species": "CuCp", "name": "(cyclopentadienyl)copper", "spins": {"CuCp": "singlet", "CuCp⁺": "doublet", "CuCp⁻": "doublet"}, "in_ωB97M-V_eV": {"adiabatic ionisation energy": 7.52, "adiabatic electron affinity": 0.72}}, {"species": "MeCN", "name": "acetonitrile", "spins": {"MeCN": "singlet", "MeCN⁺": "doublet"}, "in_ωB97M-V_eV": {"adiabatic ionisation energy": 11.86}, "notes": ["No form of MeCN⁻ was found that holds its electron and lies less than 1 eV above MeCN, in ωB97X-D3(BJ) and without zero-point energy."]}], "thresholds": [{"bond dissociation energy at 0 K": "CuCp(NCMe) → CuCp + MeCN", "eV": {"ωB97M-V": 1.39, "PBE0-D3(BJ)": 1.57, "r²SCAN-D4": 1.92, "B2GP-PLYP-D3(BJ)": 1.62}, "agreement": "They agree on its sign, and span 0.53 eV (38% of ωB97M-V's).", "of_which_eV": {"zero-point": -0.05, "spin–orbit": 0.0}}, {"dissociative ionisation": "e⁻ + CuCp(NCMe) → CuCp⁺ + MeCN + 2 e⁻", "eV": {"ωB97M-V": 8.91, "PBE0-D3(BJ)": 9.01, "r²SCAN-D4": 9.25, "B2GP-PLYP-D3(BJ)": 9.22}, "agreement": "They agree on its sign, and span 0.34 eV (4% of ωB97M-V's).", "of_which_eV": {"zero-point": -0.12, "spin–orbit": 0.0}, "dissociation_energy_of_CuCp(NCMe)⁺_into_these_in_ωB97M-V_eV": 2.29}, {"dissociative ionisation": "e⁻ + CuCp(NCMe) → CuCp + MeCN⁺ + 2 e⁻", "eV": {"ωB97M-V": 13.26, "PBE0-D3(BJ)": 13.36, "r²SCAN-D4": 13.59, "B2GP-PLYP-D3(BJ)": 13.69}, "agreement": "They agree on its sign, and span 0.43 eV (3% of ωB97M-V's).", "of_which_eV": {"zero-point": -0.19, "spin–orbit": 0.0}, "dissociation_energy_of_CuCp(NCMe)⁺_into_these_in_ωB97M-V_eV": 6.64}, {"dissociative attachment": "e⁻ + CuCp(NCMe) → CuCp⁻ + MeCN", "eV": {"ωB97M-V": 0.67, "PBE0-D3(BJ)": 0.7, "r²SCAN-D4": 0.85, "B2GP-PLYP-D3(BJ)": 0.84}, "agreement": "They agree on its sign, and span 0.18 eV (27% of ωB97M-V's).", "of_which_eV": {"zero-point": -0.1, "spin–orbit": 0.0}, "dissociation_energy_of_CuCp(NCMe)⁻_into_these_in_ωB97M-V_eV": 1.51}, {"ion pair": "e⁻ + CuCp(NCMe) → CuCp⁻ + MeCN⁺ + e⁻", "eV": {"ωB97M-V": 12.54, "PBE0-D3(BJ)": 12.48, "r²SCAN-D4": 12.53, "B2GP-PLYP-D3(BJ)": 12.9}, "agreement": "They agree on its sign, and span 0.42 eV (3% of ωB97M-V's).", "of_which_eV": {"zero-point": -0.24, "spin–orbit": 0.0}}]}], "notes": ["In ωB97M-V the lowest dissociative ionisation here is e⁻ + CuCp(NCMe) → Cu(NCMe)⁺ + Cp + 2 e⁻, at 8.81 eV. Another is lower in r²SCAN-D4.", "In ωB97M-V the lowest dissociative attachment here is e⁻ + CuCp(NCMe) → Cu(NCMe)⁻ (rearranged) + Cp, at -0.07 eV. It's the lowest in the other methods too.", "Of the thresholds given, the lowest whose ion keeps its own bonds is e⁻ + CuCp(NCMe) → CuCp⁻ + MeCN, at 0.67 eV."]}, "structures": [{"species": "CuCp(NCMe)", "spin": "singlet", "in_ωB97X-D3(BJ)": {"parts": [{"part": "Cu", "count": 1, "Hirshfeld_charge_e": 0.35}, {"part": "Cp", "count": 1, "distances_Å": {"Cu–C": [2.225, 2.225, 2.226, 2.226, 2.226]}, "Hirshfeld_charge_e": -0.46}, {"part": "NCMe", "count": 1, "distances_Å": {"Cu–N": 1.863}, "Hirshfeld_charge_e": 0.11}], "angles_degrees": {"Cp–Cu–N": [180]}, "zero_point_energy_eV": 3.555, "atoms_Å": "Cu 0.000 0.000 0.000; C -1.029 -1.946 0.327; C 0.179 -2.183 -0.392; C 1.269 -1.776 0.433; C 0.734 -1.287 1.661; C -0.686 -1.392 1.596; H -2.037 -2.175 -0.021; H 0.257 -2.624 -1.386; H 2.328 -1.851 0.179; H 1.312 -0.923 2.512; H -1.386 -1.123 2.388; C -0.234 4.115 -1.732; C -0.156 2.770 -1.166; N -0.096 1.715 -0.722; H 0.040 4.856 -0.968; H 0.458 4.200 -2.582; H -1.258 4.314 -2.078"}}, {"species": "CuCp(NCMe)⁺", "spin": "doublet", "⟨S²⟩_in_ωB97M-V": 0.76, "starts_relaxed": {"by the learned potential": 30, "by DFT": 3}, "in_ωB97X-D3(BJ)": {"parts": [{"part": "Cu", "count": 1, "Hirshfeld_charge_e": 0.52, "Hirshfeld_spin": 0.25}, {"part": "Cp", "count": 1, "distances_Å": {"Cu–C": [2.229, 2.232, 2.251, 2.254, 2.254]}, "Hirshfeld_charge_e": 0.23, "Hirshfeld_spin": 0.73}, {"part": "NCMe", "count": 1, "distances_Å": {"Cu–N": 1.9}, "Hirshfeld_charge_e": 0.25, "Hirshfeld_spin": 0.02}], "angles_degrees": {"Cp–Cu–N": [179]}, "zero_point_energy_eV": 3.488, "atoms_Å": "Cu 0.000 0.000 0.000; C -1.044 -1.943 0.337; C 0.189 -2.207 -0.416; C 1.255 -1.830 0.380; C 0.709 -1.322 1.649; C -0.700 -1.417 1.607; H -2.055 -2.149 -0.020; H 0.237 -2.643 -1.414; H 2.315 -1.907 0.136; H 1.305 -0.961 2.489; H -1.391 -1.147 2.404; C -0.266 4.132 -1.769; C -0.180 2.796 -1.195; N -0.112 1.745 -0.744; H -0.099 4.879 -0.979; H 0.498 4.245 -2.552; H -1.265 4.276 -2.206"}}, {"species": "CuCp(NCMe)⁻", "spin": "doublet", "⟨S²⟩_in_ωB97M-V": 0.76, "starts_relaxed": {"by the learned potential": 26, "by DFT": 5}, "in_ωB97X-D3(BJ)": {"parts": [{"part": "Cu", "count": 1, "Hirshfeld_charge_e": 0.52, "Hirshfeld_spin": 0.47}, {"part": "Cp", "count": 1, "distances_Å": {"Cu–C": [2.279, 2.283, 2.475, 2.482, 2.577]}, "Hirshfeld_charge_e": -0.56, "Hirshfeld_spin": 0.18}, {"part": "NCMe", "count": 1, "distances_Å": {"Cu–N": 3.129}, "Hirshfeld_charge_e": -0.96, "Hirshfeld_spin": 0.35}], "angles_degrees": {"Cp–Cu–N": [128]}, "zero_point_energy_eV": 3.387, "atoms_Å": "Cu 0.000 0.000 0.000; C 1.292 -0.095 1.874; C 1.909 1.001 1.216; C 0.975 2.071 1.185; C -0.214 1.652 1.840; C -0.029 0.310 2.262; H 1.743 -1.070 2.069; H 2.909 1.008 0.778; H 1.124 3.032 0.689; H -1.123 2.244 1.962; H -0.752 -0.306 2.799; C -0.612 -1.902 -0.171; C -0.309 0.758 -1.789; N -0.504 1.173 -2.857; H -0.003 -2.385 -0.954; H -0.512 -2.454 0.780; H -1.667 -1.891 -0.494"}}], "notes_on_the_results": {"doubts": ["The double hybrid lies 0.69 eV outside the other functionals' range for the adiabatic electron affinity (and over 0.6 eV for the anion's vertical detachment energy). Either side may be wrong, as where one determinant describes a species badly.", "CuCp⁻ keeps 1 imaginary mode, of up to 67i cm⁻¹, which pushing the atoms that way didn't remove."]}, "run_times": ["ωB97X-D3(BJ) relaxations of a neutral species, with its vibrations, and its single points in four functionals and with spin–orbit coupling, and its ions at that structure, its Hartree–Fock orbitals and its dipole in small fields, in PySCF, 2 runs (11 to 17 atoms): 644 to 721 s each on 8 vCPUs (AMD EPYC).", "search over the ions' shapes, conformers and spins, with the learned potential OrbMol-v2, 5 runs (6 to 17 atoms): 21 to 64 s each on 4 vCPUs (AMD EPYC, Intel Xeon).", "ωB97X-D3(BJ) relaxations of a cation, with its vibrations, and its single points in four functionals and with spin–orbit coupling, in PySCF, 2 runs (11 to 17 atoms): 880 to 1,083 s each on 8 vCPUs (AMD EPYC).", "ωB97X-D3(BJ) relaxations of an anion, with its vibrations, and its single points in four functionals and with spin–orbit coupling, in PySCF, 4 runs (11 to 17 atoms): 577 to 2,155 s each on 8 vCPUs (AMD EPYC, Intel Xeon).", "search over shapes, conformers and spins, with the learned potential OrbMol-v2 (7 atoms): 21 s on 4 vCPUs (AMD EPYC).", "ωB97X-D3(BJ) relaxations of a neutral species, with its vibrations, and its single points in four functionals and with spin–orbit coupling, and its ions at that structure, its Hartree–Fock orbitals and its dipole in small fields, in PySCF, 3 runs (6 to 10 atoms): 127 to 839 s each on 4 vCPUs (AMD EPYC).", "ωB97X-D3(BJ) relaxations of a cation, with its vibrations, and its single points in four functionals and with spin–orbit coupling, in PySCF, 3 runs (6 to 10 atoms): 126 to 537 s each on 4 vCPUs (AMD EPYC).", "ωB97X-D3(BJ) relaxations of an anion, with its vibrations, and its single points in four functionals and with spin–orbit coupling, in PySCF, 3 runs (7 to 10 atoms): 169 to 732 s each on 4 vCPUs (AMD EPYC).", "ωB97X-D3(BJ) relaxations of an anion, in PySCF (6 atoms): 135 s on 4 vCPUs (AMD EPYC)."]}